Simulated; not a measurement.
{"formula": "NiGeO3", "space_group": "R-3", "property": "infrared spectrum", "method": {"name": "r²SCAN+U (U = 2.4 eV on Ni), from the harmonic vibrations at Γ and the Born charges, with those charges from Berry phases, and with the electronic permittivity in HSE06", "program": "dft", "known_error": "In our tests of r²SCAN on 200 measured infrared and Raman lines of 41 crystals, half of the frequencies were within 1.6% and nine in ten within 7%, soft ones worst, but no intensity was compared with a measurement; none of those tests was on a magnet."}, "notes": ["By symmetry, the optical modes are 5Ag + 5Eg, seen in Raman spectra alone; and 4Au + 4Eu, seen in infrared spectra alone.", "Only a few kinds of bond are examined in naming a mode's motion, so it may also stretch others.", "The lines are at their harmonic, transverse frequencies. Stability away from Γ wasn't calculated. Intensities are areas, averaged over directions and for a mole of the formula as it's written. A relative one has the largest as 100, and is null where symmetry forbids the line. Brackets give the direction of the field that is absorbed. Only the main shares of the kinetic energy are given.", "The remaining notes are on the crystal's structure and ground state.", "In our tests on oxides of divalent Mn or Ni, the gap in r²SCAN with a U was mostly too narrow, by up to 1.8 eV.", "r²SCAN+U can choose the wrong magnetic order, or give one to a crystal that really has none."], "caution": "Some of these results are doubtful; see the notes after them.", "values": {"infrared_active_lines": 8, "strongest_line_cm-1": 499, "its_intensity_km_per_mol": 1205, "total_intensity_km_per_mol": 3329, "highest_polar_longitudinal_frequency_cm-1": 728, "lines": [{"frequency_cm-1": 180, "symmetry": "Ag", "relative_intensity": null, "raman_active": true, "kinetic_energy": "Ni 52%, Ge 47%"}, {"frequency_cm-1": 231, "symmetry": "Eu (⊥ c)", "relative_intensity": 0, "raman_active": false, "kinetic_energy": "Ni 59%, Ge 38%"}, {"frequency_cm-1": 238, "symmetry": "Ag", "relative_intensity": null, "raman_active": true, "kinetic_energy": "Ge 51%, Ni 47%"}, {"frequency_cm-1": 239, "symmetry": "Eg", "relative_intensity": null, "raman_active": true, "kinetic_energy": "Ni 91%"}, {"frequency_cm-1": 279, "symmetry": "Au (∥ c)", "relative_intensity": 26, "raman_active": false, "kinetic_energy": "Ni 59%, O 35%"}, {"frequency_cm-1": 327, "symmetry": "Eg", "relative_intensity": null, "raman_active": true, "kinetic_energy": "O 79%, Ge 21%"}, {"frequency_cm-1": 350, "symmetry": "Eg", "relative_intensity": null, "raman_active": true, "kinetic_energy": "Ge 65%, O 28%"}, {"frequency_cm-1": 380, "symmetry": "Eu (⊥ c)", "relative_intensity": 67, "raman_active": false, "kinetic_energy": "O 87%"}, {"frequency_cm-1": 413, "symmetry": "Au (∥ c)", "relative_intensity": 11, "raman_active": false, "kinetic_energy": "O 58%, Ge 34%"}, {"frequency_cm-1": 446, "symmetry": "Ag", "relative_intensity": null, "raman_active": true, "kinetic_energy": "O 99%"}, {"frequency_cm-1": 473, "symmetry": "Eg", "relative_intensity": null, "raman_active": true, "kinetic_energy": "O 93%", "motion": "stretches Ge–O"}, {"frequency_cm-1": 499, "symmetry": "Eu (⊥ c)", "relative_intensity": 100, "raman_active": false, "kinetic_energy": "O 87%", "motion": "stretches Ge–O"}, {"frequency_cm-1": 517, "symmetry": "Au (∥ c)", "relative_intensity": 52, "raman_active": false, "kinetic_energy": "O 81%, Ge 19%", "motion": "stretches Ge–O"}, {"frequency_cm-1": 585, "symmetry": "Eu (⊥ c)", "relative_intensity": 17, "raman_active": false, "kinetic_energy": "O 97%", "motion": "stretches Ge–O"}, {"frequency_cm-1": 603, "symmetry": "Ag", "relative_intensity": null, "raman_active": true, "kinetic_energy": "O 98%", "motion": "stretches Ge–O"}, {"frequency_cm-1": 663, "symmetry": "Au (∥ c)", "relative_intensity": 3, "raman_active": false, "kinetic_energy": "O 100%", "motion": "stretches Ge–O"}, {"frequency_cm-1": 694, "symmetry": "Eg", "relative_intensity": null, "raman_active": true, "kinetic_energy": "O 98%", "motion": "stretches Ge–O"}, {"frequency_cm-1": 707, "symmetry": "Ag", "relative_intensity": null, "raman_active": true, "kinetic_energy": "O 99%", "motion": "stretches Ge–O"}]}, "structure": {"cell": {"a": 4.929, "c": 13.738}, "sites": [["Ni", "6c", 0, 0, 0.1448], ["Ge", "6c", 0, 0, 0.3469], ["O", "18f", 0.0185, 0.3736, 0.9231]], "relaxed_in": "r²SCAN+U (U = 2.4 eV on Ni)", "starting_structure": "a calculated one from the Alexandria database"}, "ground_state": {"method": "r²SCAN+U", "program": "dft", "energy_above_hull_meV_per_atom": 25, "magnetic_order": "antiferromagnetic"}, "notes_on_the_results": {"notes": ["The field's k-mesh was a little too coarse. So HSE06's response is corrected by half of the change that PBEsol+U shows from that mesh to a converged one, since HSE06's electronic permittivity changed by about that share in our tests. Uncorrected, the mean electronic permittivity is 4.03. In our tests HSE06's electronic permittivity was 5% below the measured one in MnO, and 7 to 25% below PBEsol+U's in four oxides.", "The Born charges, as means over directions and each element's atoms, are 2.17 for Ni, 4.02 for Ge and −2.06 for O. A line's dipole needn't follow from the mean Born charges, since their principal values run from −2.52 to −1.47 for O."]}, "run_times": {"this_property": ["r²SCAN+U finite-difference Γ-point phonons with their ground state (20 atoms, 50 k-points, spin-polarised): 8.5 min on 16 vCPUs (AMD EPYC).", "r²SCAN+U single point with Berry-phase polarisation, 11 runs (20 atoms, 5×5×5 k-mesh, spin-polarised): 37 s to 2.2 min each on 16 vCPUs (AMD EPYC), summing to 20 min.", "HSE06 single point (20 atoms, 16 k-points, spin-polarised): 18 s on 16 vCPUs (AMD EPYC).", "HSE06 DFPT permittivity and Born charges with their ground state (20 atoms, 16 k-points, spin-polarised): 18 min on 16 vCPUs (AMD EPYC).", "PBEsol+U single point (20 atoms, 50 k-points, spin-polarised): 10 s on 4 vCPUs (Intel Xeon).", "PBEsol+U single point (20 atoms, 242 k-points, spin-polarised): 10 s on 16 vCPUs (AMD EPYC).", "PBEsol+U single point with band energies, 2 runs (20 atoms, 242 k-points, spin-polarised): 8 s (bands at 18 k-points) and 15 s (bands at 69 k-points) on 16 vCPUs (AMD EPYC).", "PBEsol+U DFPT permittivity and Born charges with their ground state (20 atoms, 16 k-points, spin-polarised): 66 s on 16 vCPUs (AMD EPYC).", "PBEsol+U DFPT permittivity and Born charges with their ground state (20 atoms, 50 k-points, 320-point k-mesh for the field's response in a reduced basis, spin-polarised): 3.8 min on 32 vCPUs (AMD EPYC).", "Together these used 15 vCPU-hours."]}}